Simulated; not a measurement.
{"material": "amorphous Si₁₀Se₉₀", "family": "infrared chalcogenide glasses", "design": {"base": "Se", "second": "Si", "second_percent": 10, "third": null, "third_percent": 0, "fourth": null, "fourth_percent": 0}, "nominal_atomic_percent": {"Se": 90.0, "Si": 10.0}, "method": "One cell of this glass, which learned potentials quenched from the melt and DFT then relaxed. One cell's values scatter about the glass's. The melts were cooled under a load, which was chosen to bring six trial glasses near their measured densities. So fast a quench leaves more disorder than a real glass has, and the composition may really crystallise or unmix. VASP then calculated the cells in r²SCAN+rVV10 at one k-point, without spin. A cell counts as relaxed if no force is over 0.15 eV/Å. A learned potential proposes how the ions follow a strain or a field, and directions in which it slides are pinned. That can leave one cell's modulus a fifth too high. The moduli are Voigt's averages, an upper bound. Neighbours are counted within 0.4 Å of the sum of their covalent radii but not across four-membered rings, and their means are over the atoms. The mean bond length averages each kind of bond's median. The formation energy is from the elements' crystals and molecules, whose runs had their own cutoff and k-meshes, with no correction. The electrons' responses are plain r²SCAN's. The spectrum is of independent electrons on a finer mesh, with the empty bands raised by HSE06's shift. Tauc's line is fitted where α is 100,000 to 400,000 per cm. The index is at 1550 nm, from that spectrum alone. The index leaves out the defects' absorption, below the Tauc gap or under 0.25 eV in r²SCAN. A nearly gapless cell's index can be a fifth from the others'.", "check_against_measurements": {"summary": "Against measurements on chalcogenide films and glasses, this method's mean error, and its root-mean-square error in a change, were: density 3% low and 4% (32 cases, and 1 with no value); Young's modulus 14% low and 20% (32 cases); index 7% high and 11% (18 cases); dielectric constant κ 4% high and 24% (8 cases, and 2 with no value); Tauc gap 22% low and 29% (27 cases). Over amorphous materials of all sorts, they were 1% high and 2% for 50 bond lengths, and 1% high and 13% for 53 coordination numbers. Between like materials the Tauc gap did no better than predicting no change. There were too few cases to judge dielectric constant κ. No formation energy or thermal conductivity was compared.", "properties": {"density": {"bar": "met", "least_change_taken_as_resolved": "10%"}, "Young's modulus": {"bar": "missed, with an error in a change of 20%, against a bar of 13% and 44% for predicting no change", "least_change_taken_as_resolved": "22%"}, "refractive index": {"bar": "missed, with an error in a change of 11%, against a bar of 3.5% and 22% for predicting no change", "least_change_taken_as_resolved": "13%"}, "mean bond length": {"bar": "missed, with an error in a change of 2.7% among films, against a bar of 2% and 22% for predicting no change", "least_change_taken_as_resolved": "4%"}, "mean coordination number": {"bar": "missed, with an error in a change of 13% (15% among films), against a bar of 10% and 69% for predicting no change", "least_change_taken_as_resolved": "17%"}}, "failed": {"Tauc gap, between like materials": "an error in a change of 29%, against a bar of 9% and 24% for predicting no change"}}, "atoms_in_the_cell": {"Se": 90, "Si": 10}, "density_g_per_cm3": 3.859, "mean_coordination": 2.2, "mean_bond_length_angstrom": 2.336, "formation_energy_ev_per_atom": -0.061, "static_dielectric_constant": 6.773, "refractive_index": 2.395, "electronic_dielectric_constant": 5.774, "hse06_gap_between_levels_at_gamma_ev": 1.97, "failures": ["It gave no elastic constants. They came out unstable, which this method's noise can cause."], "structure_from_the_learned_potential": {"cubic_cell_side_angstrom": 14.575, "positions_angstrom": {"Se": [[8.755, 13.347, 10.968], [11.002, 11.934, 5.479], [0.973, 2.729, 5.147], [6.294, 13.608, 13.708], [3.323, 12.36, 0.954], [7.799, 4.602, 0.915], [14.492, 13.219, 10.59], [5.633, 1.066, 9.567], [2.456, 10.469, 9.441], [9.914, 4.251, 14.426], [2.801, 3.127, 8.982], [4.598, 6.614, 0.497], [3.01, 13.177, 4.686], [8.783, 9.556, 13.171], [2.531, 3.346, 0.422], [6.337, 0.142, 6.442], [14.471, 11.51, 7.029], [5.913, 11.155, 3.316], [4.411, 6.341, 9.204], [5.225, 8.88, 12.139], [2.761, 6.591, 10.88], [11.365, 7.15, 12.265], [13.79, 3.231, 8.28], [12.469, 9.184, 12.417], [9.103, 10.32, 2.573], [14.574, 5.477, 14.372], [13.971, 8.993, 14.237], [8.52, 12.599, 8.735], [8.707, 4.367, 6.809], [0.269, 2.715, 11.902], [13.385, 4.482, 12.66], [11.472, 4.861, 1.646], [14.521, 11.925, 12.58], [6.167, 9.175, 6.721], [3.49, 10.006, 0.622], [14.07, 2.375, 1.986], [1.796, 12.709, 2.658], [11.237, 2.002, 10.684], [6.497, 3.84, 6.455], [6.92, 14.378, 4.193], [10.41, 1.155, 13.714], [8.653, 9.557, 10.877], [7.694, 2.707, 12.101], [11.063, 9.545, 1.565], [10.061, 7.596, 8.006], [3.515, 13.045, 11.741], [8.682, 5.897, 8.664], [10.063, 6.184, 2.924], [0.812, 5.956, 9.746], [7.981, 13.372, 0.81], [8.924, 8.763, 4.38], [8.956, 0.85, 1.059], [5.966, 3.192, 10.646], [5.012, 11.207, 6.999], [0.036, 13.541, 14.28], [2.8, 0.725, 11.963], [8.381, 9.932, 6.326], [0.438, 9.55, 10.323], [11.674, 10.74, 9.042], [5.93, 6.824, 13.235], [3.21, 1.318, 1.337], [7.135, 12.092, 12.145], [13.599, 14.056, 4.25], [3.516, 7.478, 7.357], [0.423, 7.53, 2.999], [12.95, 10.655, 2.434], [0.998, 7.436, 13.535], [8.463, 14.533, 7.422], [9.423, 7.332, 13.637], [11.97, 2.705, 5.219], [13.501, 7.986, 7.215], [13.662, 5.657, 3.733], [12.249, 7.015, 8.945], [10.302, 1.138, 4.578], [2.492, 4.763, 2.322], [5.819, 7.606, 2.307], [3.068, 9.373, 4.319], [2.586, 14.066, 8.328], [6.227, 1.981, 3.426], [3.455, 5.707, 5.796], [11.069, 13.525, 13.36], [11.981, 3.988, 9.542], [8.429, 4.46, 3.156], [12.463, 13.282, 0.639], [5.606, 5.495, 4.93], [5.549, 1.557, 1.253], [12.134, 14.392, 7.707], [9.036, 2.259, 10.122], [13.84, 9.236, 4.086], [6.51, 8.462, 10.31]], "Si": [[3.373, 1.082, 9.779], [0.785, 3.682, 9.892], [13.755, 1.722, 4.153], [11.658, 14.108, 5.485], [0.569, 3.958, 3.249], [2.043, 12.652, 10.041], [13.722, 9.897, 8.446], [4.559, 9.484, 2.582], [4.215, 11.263, 4.862], [12.284, 12.145, 7.372]]}}, "structure_relaxed_by_dft": {"cubic_cell_side_angstrom": 14.704, "positions_angstrom": {"Se": [[8.759, 13.141, 10.966], [10.917, 12.448, 5.268], [0.685, 3.444, 5.554], [6.365, 14.216, 13.748], [3.812, 12.863, 1.023], [7.906, 4.755, 0.961], [14.33, 13.26, 10.678], [5.693, 0.548, 9.693], [2.021, 10.511, 9.234], [9.892, 4.385, 14.516], [3.113, 3.003, 9.549], [4.902, 6.962, 1.027], [2.991, 12.9, 4.669], [8.674, 9.551, 13.012], [2.533, 3.576, 0.609], [6.147, 0.203, 6.506], [14.195, 11.71, 6.953], [6.436, 11.515, 3.549], [4.073, 6.146, 9.105], [4.556, 8.485, 12.199], [2.344, 6.554, 10.602], [11.247, 6.883, 12.278], [14.324, 2.009, 8.88], [12.238, 8.951, 12.28], [9.511, 10.198, 2.824], [0.574, 5.92, 14.506], [13.662, 9.078, 14.179], [8.309, 12.783, 8.671], [8.766, 4.152, 6.931], [0.652, 2.829, 12.417], [13.92, 4.555, 13.163], [11.587, 5.382, 1.329], [14.297, 11.669, 12.442], [6.434, 9.197, 6.821], [4.574, 10.729, 0.301], [14.256, 2.641, 2.297], [2.051, 12.507, 2.503], [11.572, 3.197, 11.129], [6.541, 3.892, 6.382], [6.702, 0.077, 4.239], [10.79, 1.331, 14.34], [7.793, 9.837, 10.803], [8.164, 2.179, 11.892], [11.522, 9.353, 2.011], [9.722, 7.456, 8.567], [3.169, 12.708, 11.859], [8.899, 5.333, 8.998], [10.164, 6.292, 2.917], [0.442, 5.514, 9.635], [8.03, 13.654, 0.688], [9.547, 9.007, 4.934], [9.069, 0.865, 1.32], [6.54, 2.694, 10.314], [4.951, 11.012, 6.982], [0.04, 13.02, 14.332], [2.879, 0.333, 12.237], [8.53, 10.292, 6.541], [0.035, 9.47, 9.976], [11.357, 10.827, 8.831], [5.132, 6.533, 13.486], [3.23, 1.5, 1.422], [6.864, 12.481, 12.26], [13.75, 14.638, 4.681], [3.592, 7.526, 7.24], [0.845, 7.777, 3.21], [13.373, 10.7, 2.641], [0.9, 7.985, 13.457], [8.323, 0.108, 7.498], [9.087, 7.339, 13.343], [11.92, 3.119, 5.374], [13.04, 8.035, 6.92], [13.823, 6.133, 3.405], [12.062, 7.18, 8.916], [10.33, 1.493, 4.684], [2.633, 4.892, 2.591], [6.835, 8.165, 1.794], [3.773, 9.288, 3.718], [2.462, 14.159, 8.532], [6.207, 2.329, 3.52], [3.663, 5.85, 5.6], [11.264, 13.898, 13.602], [12.5, 3.535, 9.036], [8.686, 4.452, 3.171], [12.609, 13.02, 0.614], [5.881, 5.696, 4.913], [5.562, 1.777, 1.343], [11.808, 14.559, 7.9], [10.029, 1.442, 10.685], [14.531, 9.534, 4.343], [6.144, 8.176, 10.535]], "Si": [[3.467, 0.832, 10.084], [0.938, 3.353, 10.176], [13.806, 2.184, 4.487], [11.639, 14.577, 5.606], [0.563, 4.337, 3.429], [1.726, 12.646, 10.092], [13.379, 9.944, 8.157], [5.447, 9.917, 2.263], [4.492, 11.183, 4.749], [12.012, 12.362, 7.294]]}}, "run_times": ["melt and quench on a learned NEP in LAMMPS, and an anneal on PET-MAD-S 1.6, 6 runs (100 atoms): 737 to 1,144 s each on 4 vCPUs (AMD EPYC, Intel Xeon).", "r²SCAN+rVV10 relaxation in VASP, 6 runs (100 atoms): 300 to 2,582 s each on 16 vCPUs (AMD EPYC, Intel Xeon).", "r²SCAN response to a field in VASP, 4 runs (100 atoms): 976 to 1,307 s each on 16 vCPUs (Intel Xeon).", "r²SCAN+rVV10 force constants in VASP, 4 runs (100 atoms): 423 to 689 s each on 16 vCPUs (AMD EPYC, Intel Xeon).", "r²SCAN+rVV10 elastic constants in VASP, with no result: 985 s on 16 vCPUs (Intel Xeon).", "HSE06 levels in VASP, 4 runs (100 atoms): 182 to 258 s each on 16 vCPUs (AMD EPYC).", "r²SCAN optical spectrum in VASP, 4 runs (100 atoms): 387 to 825 s each on 16 vCPUs (AMD EPYC, Intel Xeon).", "r²SCAN+rVV10 elastic constants in VASP, 5 runs (100 atoms): 730 to 1,579 s each on 16 vCPUs (AMD EPYC, Intel Xeon)."]}